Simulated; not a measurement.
{"formula": "YAl3(BO3)4", "space_group": "R32", "property": "the elastic constants, and the bulk, shear and Young's moduli, in a hybrid", "method": {"name": "small strains in a hybrid, starting from the crystal as relaxed in PBE0", "program": "dft", "run_in": "PBE0", "as_run": ["The DFT code strained the relaxed crystal in PBE0. Its stresses are corrected for a coarse k-mesh by runs of r²SCAN."], "by_quantity": ["bulk modulus: PBE0, Hill's mean"], "in_general": "The crystal is strained slightly along each independent direction, in the hybrid that relaxed it and its own magnetic order. Each cell's atoms are relaxed on a coarse k-mesh, and r²SCAN's change of stress on a fine one corrects for that, except in a magnetic or correlated insulator, or where a strain nearly closes r²SCAN's gap. The moduli are Hill's means at 0 K. The DFT code relaxes the crystal and each strained cell's atoms, and gives the stresses. Our own scripts combine them and fit the constants."}, "notes": ["The DFT code strained the relaxed crystal in PBE0. Its stresses are corrected for a coarse k-mesh by runs of r²SCAN."], "structure": {"cell": {"a": 9.27, "c": 7.235}, "sites": [["Y", "3a", 0, 0, 0], ["Al", "9d", 0.4443, 0, 0], ["B", "3b", 0, 0, 0.5], ["B", "9e", 0.5569, 0, 0.5], ["O", "9e", 0.1487, 0, 0.5], ["O", "9e", 0.4086, 0, 0.5], ["O", "18f", 0.0329, 0.8161, 0.1877]], "relaxed_in": "PBE0", "starting_structure": "a calculated one from the Materials Project"}, "values": {"bulk_modulus_in_GPa": 204, "shear_modulus_in_GPa": 91, "Young's_modulus_in_GPa": 238}, "notes_on_the_results": {"notes": ["Elastic constants in GPa (atoms relaxed under strains of about 1%, x along a and y in the plane of a and b): C₁₁ = 417, C₁₂ = 213, C₁₃ = 97.4, C₃₃ = 273, C₄₄ = 74.5, C₁₄ = 23.6.", "A polycrystal, by Hill's mean: bulk modulus 204 GPa, shear modulus 91.1 GPa, Young's modulus 238 GPa, Poisson's ratio 0.31.", "Held at the hybrid's lattice and not its own, and with its atoms relaxed, r²SCAN gives a bulk modulus of 207 GPa and a shear modulus of 91.3 GPa."]}, "run_times": {"this_calculation": ["r²SCAN relaxation in a fixed cell for the elastic constants, 5 runs (20 atoms, 100 k-points): from 9 s (4 steps) to 20 s (5 steps) on 16 vCPUs (AMD EPYC), summing to 72 s.", "PBE0 relaxation in a fixed cell for the elastic constants, 4 runs (20 atoms, 3×3×3 k-mesh): from 10 s (2 steps) to 31 s (4 steps) on 16 vCPUs, summing to 69 s.", "r²SCAN single point for the elastic constants, 8 runs (20 atoms): from 4 s (3×3×3 k-mesh) to 11 s (100 k-points) on 4 vCPUs (AMD EPYC), summing to 59 s.", "Together these used 42 vCPU-minutes."]}}